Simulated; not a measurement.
{"material": "amorphous Be₀.₇La₀.₃O₁.₁₅ on 4H-SiC", "family": "amorphous insulators on GaN and silicon carbide", "design": {"channel": "4H-SiC", "host": "Be", "guest": "La", "share": 0.3, "nitrogen": 0}, "what": "one periodic stack of amorphous Be₀.₇La₀.₃O₁.₁₅ and 4H-SiC(0001), with two interfaces", "formula": "Be37La16C120H24O73Si120", "method": "Quenched from the melt with the learned potential PET-MAD, and partly relaxed in r²SCAN with the channel's inner planes held. The barriers use this stack's line-up, HSE06 edges for the channel, and dielectric-dependent PBE0 edges for the vibrating glass. The channel is two mirrored halves, whose backs are capped with hydrogen and face each other across a gap.", "check_against_measurements": {"summary": "Barriers for holes were compared with 18 photoemission values from three groups, mostly of simple oxides on GaN. A change of insulator within one group's values was 0.63 eV off, against 1.03 eV for predicting no change, but among the metal oxides alone it was hardly better than predicting no change. Barriers for electrons failed the same check (1.6 eV off, no better than no change), and oxynitrides, the interface's own dipole and the other properties are unchecked.", "properties": {"barrier for holes": {"bar": "missed, with an error in a change of 0.63 eV, where 0.5 was allowed and predicting no change gives 1.03", "least_change_taken_as_resolved": "0.65 eV"}}, "failed": {"barrier for electrons": "an error in a change of 1.63 eV, against a bar of 0.50 and 1.60 for predicting no change"}}, "known_limit": "Against 12 measured cases on GaN and SiC, ten of this method's conduction edges were within about 0.8 eV, as often high as low. MgO's was about 3 eV too low, and that of an oxide of Al and Ti 1.5 eV too high. So a change in the barrier for electrons between insulators was no better than predicting none.", "caveats": ["By our own rule, a cell is partly crystallised if its cations' strongest Bragg peak is over half a perfect crystal's. Glassy ones have 0.15 to 0.4 of it, and some lie between.", "The hybrid's gaps of these glasses can miss those of real films by about 2 eV either way. Silica's is 9.9 eV against a measured 8.9 (Afanas'ev and Stesmans, 2000), and MgO's barriers on GaN are 2.3 eV for holes and 0.1 for electrons, against a measured 1.2 and 2.8 (Supardan and colleagues, 2019)."], "quench_ps": 13.8, "partly_crystallised": false, "strongest_bragg_peak_of_the_cations": 0.151, "barriers_ev": {"electrons": 1.761, "holes": 1.682}, "r2scan_gap_at_one_k_point_ev": 3.002, "largest_force_left_ev_angstrom": 0.052, "structure_from_learned_potential": {"lattice_angstrom": [[9.228, 5.328, 0.0], [-9.228, 5.328, 0.0], [0.0, 0.0, 44.213]], "sites_fractional": [["Si", 0.0078, 0.5004, 0.6197], ["Si", 0.1615, 0.8267, 0.6206], ["Si", 0.9971, 0.9996, 0.6185], ["Si", 0.1638, 0.3315, 0.6183], ["Si", 0.3346, 0.6726, 0.6188], ["Si", 0.3282, 0.168, 0.6189], ["Si", 0.4985, 0.4972, 0.6212], ["Si", 0.6605, 0.8347, 0.62], ["Si", 0.5016, 0.0028, 0.6198], ["Si", 0.6693, 0.3356, 0.621], ["Si", 0.8332, 0.6633, 0.6205], ["Si", 0.8371, 0.1728, 0.6186], ["C", 0.1671, 0.6674, 0.6046], ["C", 0.3296, 0.9988, 0.6075], ["C", 0.1636, 0.1658, 0.6039], ["C", 0.3337, 0.5014, 0.6068], ["C", 0.4989, 0.836, 0.6041], ["C", 0.5001, 0.3325, 0.6061], ["C", 0.6661, 0.6662, 0.6075], ["C", 0.8301, 0.0, 0.606], ["C", 0.6672, 0.1695, 0.606], ["C", 0.8371, 0.5, 0.6065], ["C", 0.9972, 0.8311, 0.6062], ["C", 0.002, 0.3355, 0.6038], ["Si", 0.1666, 0.6668, 0.5625], ["Si", 0.3325, 0.9994, 0.5635], ["Si", 0.1661, 0.1666, 0.562], ["Si", 0.3336, 0.5003, 0.5632], ["Si", 0.4999, 0.8339, 0.5623], ["Si", 0.5002, 0.3333, 0.5631], ["Si", 0.6665, 0.6664, 0.5635], ["Si", 0.8325, 0.9999, 0.5629], ["Si", 0.6666, 0.1673, 0.5631], ["Si", 0.8342, 0.4999, 0.5632], ["Si", 0.9994, 0.8325, 0.563], ["Si", 0.0003, 0.3339, 0.562], ["C", 0.1667, 0.5, 0.5488], ["C", 0.3333, 0.8333, 0.5488], ["C", 0.1667, 1.0, 0.5488], ["C", 0.3333, 0.3333, 0.5488], ["C", 0.5, 0.6667, 0.5488], ["C", 0.5, 0.1667, 0.5488], ["C", 0.6667, 0.5, 0.5488], ["C", 0.8333, 0.8333, 0.5488], ["C", 0.6667, 1.0, 0.5488], ["C", 0.8333, 0.3333, 0.5488], ["C", 0.0, 0.6667, 0.5488], ["C", 0.0, 0.1667, 0.5488], ["Si", 0.1667, 0.5, 0.5059], ["Si", 0.3333, 0.8333, 0.5059], ["Si", 0.1667, 1.0, 0.5059], ["Si", 0.3333, 0.3333, 0.5059], ["Si", 0.5, 0.6667, 0.5059], ["Si", 0.5, 0.1667, 0.5059], ["Si", 0.6667, 0.5, 0.5059], ["Si", 0.8333, 0.8333, 0.5059], ["Si", 0.6667, 1.0, 0.5059], ["Si", 0.8333, 0.3333, 0.5059], ["Si", 0.0, 0.6667, 0.5059], ["Si", 0.0, 0.1667, 0.5059], ["C", 0.1667, 0.6667, 0.4917], ["C", 0.3333, 0.0, 0.4917], ["C", 0.1667, 0.1667, 0.4917], ["C", 0.3333, 0.5, 0.4917], ["C", 0.5, 0.8333, 0.4917], ["C", 0.5, 0.3333, 0.4917], ["C", 0.6667, 0.6667, 0.4917], ["C", 0.8333, 0.0, 0.4917], ["C", 0.6667, 0.1667, 0.4917], ["C", 0.8333, 0.5, 0.4917], ["C", 0.0, 0.8333, 0.4917], ["C", 0.0, 0.3333, 0.4917], ["Si", 0.1667, 0.6667, 0.449], ["Si", 0.3333, 0.0, 0.449], ["Si", 0.1667, 0.1667, 0.449], ["Si", 0.3333, 0.5, 0.449], ["Si", 0.5, 0.8333, 0.449], ["Si", 0.5, 0.3333, 0.449], ["Si", 0.6667, 0.6667, 0.449], ["Si", 0.8333, 0.0, 0.449], ["Si", 0.6667, 0.1667, 0.449], ["Si", 0.8333, 0.5, 0.449], ["Si", 0.0, 0.8333, 0.449], ["Si", 0.0, 0.3333, 0.449], ["C", 1.0, 0.5, 0.4349], ["C", 0.1667, 0.8333, 0.4349], ["C", 0.0, 0.0, 0.4349], ["C", 0.1667, 0.3333, 0.4349], ["C", 0.3333, 0.6667, 0.4349], ["C", 0.3333, 0.1667, 0.4349], ["C", 0.5, 0.5, 0.4349], ["C", 0.6667, 0.8333, 0.4349], ["C", 0.5, 1.0, 0.4349], ["C", 0.6667, 0.3333, 0.4349], ["C", 0.8333, 0.6667, 0.4349], ["C", 0.8333, 0.1667, 0.4349], ["Si", 1.0, 0.5, 0.392], ["Si", 0.1667, 0.8333, 0.392], ["Si", 0.0, 0.0, 0.392], ["Si", 0.1667, 0.3333, 0.392], ["Si", 0.3333, 0.6667, 0.392], ["Si", 0.3333, 0.1667, 0.392], ["Si", 0.5, 0.5, 0.392], ["Si", 0.6667, 0.8333, 0.392], ["Si", 0.5, 1.0, 0.392], ["Si", 0.6667, 0.3333, 0.392], ["Si", 0.8333, 0.6667, 0.392], ["Si", 0.8333, 0.1667, 0.392], ["C", 0.1667, 0.6667, 0.3778], ["C", 0.3333, 0.0, 0.3778], ["C", 0.1667, 0.1667, 0.3778], ["C", 0.3333, 0.5, 0.3778], ["C", 0.5, 0.8333, 0.3778], ["C", 0.5, 0.3333, 0.3778], ["C", 0.6667, 0.6667, 0.3778], ["C", 0.8333, 0.0, 0.3778], ["C", 0.6667, 0.1667, 0.3778], ["C", 0.8333, 0.5, 0.3778], ["C", 0.0, 0.8333, 0.3778], ["C", 0.0, 0.3333, 0.3778], ["H", 0.1667, 0.6667, 0.3536], ["H", 0.3333, 0.0, 0.3536], ["H", 0.1667, 0.1667, 0.3536], ["H", 0.3333, 0.5, 0.3536], ["H", 0.5, 0.8333, 0.3536], ["H", 0.5, 0.3333, 0.3536], ["H", 0.6667, 0.6667, 0.3536], ["H", 0.8333, 0.0, 0.3536], ["H", 0.6667, 0.1667, 0.3536], ["H", 0.8333, 0.5, 0.3536], ["H", 0.0, 0.8333, 0.3536], ["H", 0.0, 0.3333, 0.3536], ["Si", 0.9968, 0.5044, 0.998], ["Si", 0.163, 0.8337, 0.9998], ["Si", 0.996, 0.9982, 0.0021], ["Si", 0.1707, 0.3422, 0.9975], ["Si", 0.3389, 0.6721, 0.004], ["Si", 0.3263, 0.1628, 0.0009], ["Si", 0.4979, 0.5011, 0.0014], ["Si", 0.6659, 0.8335, 0.0012], ["Si", 0.5, 0.0006, 1.0], ["Si", 0.6559, 0.3262, 0.9982], ["Si", 0.8291, 0.668, 0.9988], ["Si", 0.8327, 0.1697, 0.9977], ["C", 0.1658, 0.6682, 0.0134], ["C", 0.3312, 0.9986, 0.0143], ["C", 0.1632, 0.1698, 0.0133], ["C", 0.3326, 0.501, 0.0155], ["C", 0.5044, 0.8395, 0.0159], ["C", 0.4942, 0.3315, 0.0138], ["C", 0.6647, 0.6669, 0.0149], ["C", 0.831, 0.0019, 0.0138], ["C", 0.6663, 0.1676, 0.0137], ["C", 0.8264, 0.4979, 0.0119], ["C", 0.9971, 0.8312, 0.0152], ["C", 0.0007, 0.3375, 0.0117], ["Si", 0.1658, 0.6668, 0.0568], ["Si", 0.3329, 0.9995, 0.057], ["Si", 0.1662, 0.1678, 0.0567], ["Si", 0.3327, 0.4993, 0.0576], ["Si", 0.5015, 0.8351, 0.0579], ["Si", 0.4992, 0.3329, 0.0569], ["Si", 0.6666, 0.6668, 0.0573], ["Si", 0.8325, 0.0005, 0.0569], ["Si", 0.667, 0.1672, 0.0565], ["Si", 0.8317, 0.4992, 0.0559], ["Si", 0.9994, 0.8325, 0.0573], ["Si", 0.0002, 0.3342, 0.0558], ["C", 0.1667, 0.5, 0.0711], ["C", 0.3333, 0.8333, 0.0711], ["C", 0.1667, 1.0, 0.0711], ["C", 0.3333, 0.3333, 0.0711], ["C", 0.5, 0.6667, 0.0711], ["C", 0.5, 0.1667, 0.0711], ["C", 0.6667, 0.5, 0.0711], ["C", 0.8333, 0.8333, 0.0711], ["C", 0.6667, 1.0, 0.0711], ["C", 0.8333, 0.3333, 0.0711], ["C", 0.0, 0.6667, 0.0711], ["C", 0.0, 0.1667, 0.0711], ["Si", 0.1667, 0.5, 0.1139], ["Si", 0.3333, 0.8333, 0.1139], ["Si", 0.1667, 1.0, 0.1139], ["Si", 0.3333, 0.3333, 0.1139], ["Si", 0.5, 0.6667, 0.1139], ["Si", 0.5, 0.1667, 0.1139], ["Si", 0.6667, 0.5, 0.1139], ["Si", 0.8333, 0.8333, 0.1139], ["Si", 0.6667, 1.0, 0.1139], ["Si", 0.8333, 0.3333, 0.1139], ["Si", 0.0, 0.6667, 0.1139], ["Si", 0.0, 0.1667, 0.1139], ["C", 0.1667, 0.6667, 0.1282], ["C", 0.3333, 0.0, 0.1282], ["C", 0.1667, 0.1667, 0.1282], ["C", 0.3333, 0.5, 0.1282], ["C", 0.5, 0.8333, 0.1282], ["C", 0.5, 0.3333, 0.1282], ["C", 0.6667, 0.6667, 0.1282], ["C", 0.8333, 0.0, 0.1282], ["C", 0.6667, 0.1667, 0.1282], ["C", 0.8333, 0.5, 0.1282], ["C", 0.0, 0.8333, 0.1282], ["C", 0.0, 0.3333, 0.1282], ["Si", 0.1667, 0.6667, 0.1709], ["Si", 0.3333, 0.0, 0.1709], ["Si", 0.1667, 0.1667, 0.1709], ["Si", 0.3333, 0.5, 0.1709], ["Si", 0.5, 0.8333, 0.1709], ["Si", 0.5, 0.3333, 0.1709], ["Si", 0.6667, 0.6667, 0.1709], ["Si", 0.8333, 0.0, 0.1709], ["Si", 0.6667, 0.1667, 0.1709], ["Si", 0.8333, 0.5, 0.1709], ["Si", 0.0, 0.8333, 0.1709], ["Si", 0.0, 0.3333, 0.1709], ["C", 1.0, 0.5, 0.185], ["C", 0.1667, 0.8333, 0.185], ["C", 0.0, 0.0, 0.185], ["C", 0.1667, 0.3333, 0.185], ["C", 0.3333, 0.6667, 0.185], ["C", 0.3333, 0.1667, 0.185], ["C", 0.5, 0.5, 0.185], ["C", 0.6667, 0.8333, 0.185], ["C", 0.5, 1.0, 0.185], ["C", 0.6667, 0.3333, 0.185], ["C", 0.8333, 0.6667, 0.185], ["C", 0.8333, 0.1667, 0.185], ["Si", 1.0, 0.5, 0.2278], ["Si", 0.1667, 0.8333, 0.2278], ["Si", 0.0, 0.0, 0.2278], ["Si", 0.1667, 0.3333, 0.2278], ["Si", 0.3333, 0.6667, 0.2278], ["Si", 0.3333, 0.1667, 0.2278], ["Si", 0.5, 0.5, 0.2278], ["Si", 0.6667, 0.8333, 0.2278], ["Si", 0.5, 1.0, 0.2278], ["Si", 0.6667, 0.3333, 0.2278], ["Si", 0.8333, 0.6667, 0.2278], ["Si", 0.8333, 0.1667, 0.2278], ["C", 0.1667, 0.6667, 0.2421], ["C", 0.3333, 0.0, 0.2421], ["C", 0.1667, 0.1667, 0.2421], ["C", 0.3333, 0.5, 0.2421], ["C", 0.5, 0.8333, 0.2421], ["C", 0.5, 0.3333, 0.2421], ["C", 0.6667, 0.6667, 0.2421], ["C", 0.8333, 0.0, 0.2421], ["C", 0.6667, 0.1667, 0.2421], ["C", 0.8333, 0.5, 0.2421], ["C", 0.0, 0.8333, 0.2421], ["C", 0.0, 0.3333, 0.2421], ["H", 0.1667, 0.6667, 0.2663], ["H", 0.3333, 0.0, 0.2663], ["H", 0.1667, 0.1667, 0.2663], ["H", 0.3333, 0.5, 0.2663], ["H", 0.5, 0.8333, 0.2663], ["H", 0.5, 0.3333, 0.2663], ["H", 0.6667, 0.6667, 0.2663], ["H", 0.8333, 0.0, 0.2663], ["H", 0.6667, 0.1667, 0.2663], ["H", 0.8333, 0.5, 0.2663], ["H", 0.0, 0.8333, 0.2663], ["H", 0.0, 0.3333, 0.2663], ["O", 0.3958, 0.8291, 0.886], ["La", 0.881, 0.9622, 0.7627], ["O", 0.0583, 0.1235, 0.803], ["O", 0.1492, 0.0387, 0.9185], ["O", 0.7668, 0.6154, 0.8836], ["Be", 0.9294, 0.6137, 0.8776], ["O", 0.1971, 0.6611, 0.9231], ["Be", 0.3861, 0.186, 0.8489], ["O", 0.4173, 0.2895, 0.7064], ["O", 0.4316, 0.1333, 0.9161], ["Be", 0.1816, 0.6544, 0.673], ["O", 0.2648, 0.2208, 0.8414], ["O", 0.9987, 0.5265, 0.9611], ["O", 0.9946, 0.3096, 0.7055], ["Be", 0.86, 0.7214, 0.9097], ["Be", 0.0137, 0.3379, 0.67], ["Be", 0.5574, 0.2001, 0.7595], ["O", 0.1973, 0.3697, 0.9603], ["O", 0.9016, 0.4536, 0.8743], ["Be", 0.1366, 0.9836, 0.9522], ["O", 0.7123, 0.1984, 0.8438], ["O", 0.2169, 0.0404, 0.7634], ["La", 0.7244, 0.1032, 0.6981], ["Be", 0.3092, 0.175, 0.9247], ["La", 0.1052, 0.4916, 0.7484], ["O", 0.3074, 0.1846, 0.6558], ["Be", 0.5138, 0.9514, 0.7394], ["La", 0.3, 0.2938, 0.7838], ["Be", 0.733, 0.492, 0.6764], ["O", 0.5214, 0.1023, 0.7312], ["Be", 0.0929, 0.2483, 0.7177], ["O", 0.4947, 0.5149, 0.964], ["La", 0.6209, 0.3817, 0.9115], ["La", 0.3684, 0.4564, 0.866], ["Be", 0.1451, 0.165, 0.6672], ["O", 0.9797, 0.3403, 0.7916], ["O", 0.6193, 0.1668, 0.7882], ["O", 0.6776, 0.352, 0.6579], ["La", 0.686, 0.0108, 0.9215], ["O", 0.4967, 0.4817, 0.6584], ["O", 0.1126, 0.1314, 0.7018], ["O", 0.3648, 0.83, 0.7536], ["O", 0.2034, 0.6632, 0.7074], ["O", 0.1446, 0.3104, 0.6555], ["La", 0.0049, 0.3714, 0.9201], ["O", 0.7497, 0.993, 0.8651], ["Be", 0.3757, 0.7684, 0.7842], ["Be", 0.8385, 0.8371, 0.9514], ["Be", 0.8004, 0.118, 0.8396], ["O", 0.8254, 0.9536, 0.707], ["La", 0.1414, 0.8654, 0.8021], ["O", 0.5244, 0.6984, 0.8481], ["Be", 0.5119, 0.6667, 0.9526], ["O", 0.0105, 0.0102, 0.6551], ["Be", 0.9951, 0.767, 0.6751], ["O", 0.74, 0.2353, 0.9042], ["O", 0.0088, 0.008, 0.8646], ["O", 0.7426, 0.4295, 0.8162], ["O", 0.5289, 0.3315, 0.8579], ["O", 0.1469, 0.8366, 0.962], ["O", 0.5758, 0.5375, 0.8144], ["O", 0.9538, 0.1389, 0.9062], ["Be", 0.0956, 0.1304, 0.8384], ["Be", 0.6977, 0.2713, 0.8151], ["O", 0.6309, 0.8341, 0.6563], ["O", 0.8386, 0.6526, 0.659], ["Be", 0.9992, 0.0153, 0.9053], ["O", 0.1993, 0.5242, 0.876], ["O", 0.1559, 0.3028, 0.7484], ["O", 0.551, 0.3411, 0.7582], ["O", 0.0425, 0.4999, 0.6567], ["Be", 0.2878, 0.6669, 0.8934], ["La", 0.0739, 0.517, 0.8295], ["Be", 0.617, 0.4367, 0.8314], ["O", 0.976, 0.2211, 0.8458], ["Be", 0.4202, 0.3271, 0.6739], ["O", 0.4995, 0.0065, 0.9628], ["O", 0.6118, 0.2929, 0.962], ["O", 0.3094, 0.1321, 0.9637], ["La", 0.5029, 0.9104, 0.8409], ["O", 0.6791, 0.0062, 0.7515], ["O", 0.6848, 0.7203, 0.7516], ["Be", 0.5312, 0.6914, 0.7599], ["O", 0.8618, 0.2042, 0.6547], ["O", 0.8344, 0.1708, 0.9609], ["O", 0.502, 0.8596, 0.7048], ["La", 0.779, 0.7858, 0.8461], ["O", 0.5034, 0.7412, 0.7904], ["O", 0.8223, 0.6866, 0.9621], ["Be", 0.4726, 0.6163, 0.8149], ["O", 0.99, 0.9765, 0.9652], ["Be", 0.9256, 0.0985, 0.8718], ["Be", 0.7817, 0.2955, 0.8716], ["La", 0.7764, 0.5711, 0.7732], ["O", 0.7874, 0.0586, 0.8056], ["O", 0.3368, 0.6996, 0.6557], ["O", 0.9888, 0.6958, 0.9123], ["La", 0.2694, 0.0228, 0.7158], ["O", 0.8538, 0.861, 0.9158], ["O", 0.3022, 0.4858, 0.8138], ["O", 0.4124, 0.6202, 0.7354], ["Be", 0.0728, 0.6802, 0.941], ["O", 0.6946, 0.5021, 0.7093], ["O", 0.1362, 0.7901, 0.6577], ["La", 0.6302, 0.6984, 0.7005], ["O", 0.6669, 0.8189, 0.9626], ["O", 0.3499, 0.0283, 0.8446], ["O", 0.0369, 0.7246, 0.8521], ["Be", 0.482, 0.8453, 0.669], ["O", 0.8895, 0.8031, 0.7982], ["O", 0.0209, 0.6276, 0.7785], ["O", 0.2888, 0.7629, 0.8121], ["O", 0.4098, 0.6032, 0.9217], ["O", 0.3643, 0.3366, 0.9163], ["O", 0.5093, 0.9973, 0.6565], ["Be", 0.312, 0.6479, 0.9391], ["Be", 0.5547, 0.3735, 0.7238], ["Be", 0.9697, 0.9735, 0.6932], ["O", 0.3826, 0.6918, 0.9685], ["Be", 0.4705, 0.1291, 0.9504], ["O", 0.0054, 0.8501, 0.703], ["Be", 0.9692, 0.2061, 0.8077], ["Be", 0.698, 0.0829, 0.7814], ["La", 0.2156, 0.8976, 0.8874], ["Be", 0.3607, 0.7317, 0.7229], ["Be", 0.3519, 0.4344, 0.941]]}, "structure_after_r2scan": {"lattice_angstrom": [[9.228, 5.328, 0.0], [-9.228, 5.328, 0.0], [0.0, 0.0, 44.213]], "sites_fractional": [["Si", 0.0086, 0.4994, 0.6199], ["Si", 0.1634, 0.8264, 0.6206], ["Si", 0.9986, 0.9984, 0.6187], ["Si", 0.1646, 0.3305, 0.6185], ["Si", 0.3355, 0.6709, 0.6187], ["Si", 0.3298, 0.1673, 0.6189], ["Si", 0.4994, 0.4967, 0.6213], ["Si", 0.6619, 0.8339, 0.62], ["Si", 0.5021, 0.0013, 0.6202], ["Si", 0.6695, 0.3347, 0.6209], ["Si", 0.8344, 0.6628, 0.6205], ["Si", 0.8376, 0.172, 0.6186], ["C", 0.1681, 0.6665, 0.6047], ["C", 0.3311, 0.9984, 0.6075], ["C", 0.1648, 0.165, 0.6041], ["C", 0.3343, 0.5003, 0.6068], ["C", 0.5, 0.8351, 0.6042], ["C", 0.5007, 0.3321, 0.6059], ["C", 0.6671, 0.6657, 0.6076], ["C", 0.8317, 0.9995, 0.6061], ["C", 0.6674, 0.1682, 0.606], ["C", 0.838, 0.4995, 0.6065], ["C", 0.9986, 0.8304, 0.6062], ["C", 0.0028, 0.3347, 0.6038], ["Si", 0.1666, 0.6666, 0.5626], ["Si", 0.3327, 0.9993, 0.5636], ["Si", 0.1662, 0.1664, 0.5622], ["Si", 0.3336, 0.5, 0.5633], ["Si", 0.5, 0.8338, 0.5624], ["Si", 0.5002, 0.3331, 0.5632], ["Si", 0.6667, 0.6663, 0.5637], ["Si", 0.8327, 0.9998, 0.5631], ["Si", 0.6665, 0.167, 0.5632], ["Si", 0.8345, 0.4998, 0.5634], ["Si", 0.9996, 0.8323, 0.5631], ["Si", 0.0005, 0.3339, 0.5621], ["C", 0.1667, 0.5, 0.5488], ["C", 0.3333, 0.8333, 0.5488], ["C", 0.1667, 1.0, 0.5488], ["C", 0.3333, 0.3333, 0.5488], ["C", 0.5, 0.6667, 0.5488], ["C", 0.5, 0.1667, 0.5488], ["C", 0.6667, 0.5, 0.5488], ["C", 0.8333, 0.8333, 0.5488], ["C", 0.6667, 1.0, 0.5488], ["C", 0.8333, 0.3333, 0.5488], ["C", 0.0, 0.6667, 0.5488], ["C", 0.0, 0.1667, 0.5488], ["Si", 0.1667, 0.5, 0.5059], ["Si", 0.3333, 0.8333, 0.5059], ["Si", 0.1667, 1.0, 0.5059], ["Si", 0.3333, 0.3333, 0.5059], ["Si", 0.5, 0.6667, 0.5059], ["Si", 0.5, 0.1667, 0.5059], ["Si", 0.6667, 0.5, 0.5059], ["Si", 0.8333, 0.8333, 0.5059], ["Si", 0.6667, 1.0, 0.5059], ["Si", 0.8333, 0.3333, 0.5059], ["Si", 0.0, 0.6667, 0.5059], ["Si", 0.0, 0.1667, 0.5059], ["C", 0.1667, 0.6667, 0.4917], ["C", 0.3333, 0.0, 0.4917], ["C", 0.1667, 0.1667, 0.4917], ["C", 0.3333, 0.5, 0.4917], ["C", 0.5, 0.8333, 0.4917], ["C", 0.5, 0.3333, 0.4917], ["C", 0.6667, 0.6667, 0.4917], ["C", 0.8333, 0.0, 0.4917], ["C", 0.6667, 0.1667, 0.4917], ["C", 0.8333, 0.5, 0.4917], ["C", 0.0, 0.8333, 0.4917], ["C", 0.0, 0.3333, 0.4917], ["Si", 0.1667, 0.6667, 0.449], ["Si", 0.3333, 0.0, 0.449], ["Si", 0.1667, 0.1667, 0.449], ["Si", 0.3333, 0.5, 0.449], ["Si", 0.5, 0.8333, 0.449], ["Si", 0.5, 0.3333, 0.449], ["Si", 0.6667, 0.6667, 0.449], ["Si", 0.8333, 0.0, 0.449], ["Si", 0.6667, 0.1667, 0.449], ["Si", 0.8333, 0.5, 0.449], ["Si", 0.0, 0.8333, 0.449], ["Si", 0.0, 0.3333, 0.449], ["C", 1.0, 0.5, 0.4349], ["C", 0.1667, 0.8333, 0.4349], ["C", 0.0, 0.0, 0.4349], ["C", 0.1667, 0.3333, 0.4349], ["C", 0.3333, 0.6667, 0.4349], ["C", 0.3333, 0.1667, 0.4349], ["C", 0.5, 0.5, 0.4349], ["C", 0.6667, 0.8333, 0.4349], ["C", 0.5, 1.0, 0.4349], ["C", 0.6667, 0.3333, 0.4349], ["C", 0.8333, 0.6667, 0.4349], ["C", 0.8333, 0.1667, 0.4349], ["Si", 1.0, 0.5, 0.392], ["Si", 0.1667, 0.8333, 0.392], ["Si", 0.0, 0.0, 0.392], ["Si", 0.1667, 0.3333, 0.392], ["Si", 0.3333, 0.6667, 0.392], ["Si", 0.3333, 0.1667, 0.392], ["Si", 0.5, 0.5, 0.392], ["Si", 0.6667, 0.8333, 0.392], ["Si", 0.5, 1.0, 0.392], ["Si", 0.6667, 0.3333, 0.392], ["Si", 0.8333, 0.6667, 0.392], ["Si", 0.8333, 0.1667, 0.392], ["C", 0.1667, 0.6667, 0.3778], ["C", 0.3333, 0.0, 0.3778], ["C", 0.1667, 0.1667, 0.3778], ["C", 0.3333, 0.5, 0.3778], ["C", 0.5, 0.8333, 0.3778], ["C", 0.5, 0.3333, 0.3778], ["C", 0.6667, 0.6667, 0.3778], ["C", 0.8333, 0.0, 0.3778], ["C", 0.6667, 0.1667, 0.3778], ["C", 0.8333, 0.5, 0.3778], ["C", 0.0, 0.8333, 0.3778], ["C", 0.0, 0.3333, 0.3778], ["H", 0.1667, 0.6667, 0.3536], ["H", 0.3333, 0.0, 0.3536], ["H", 0.1667, 0.1667, 0.3536], ["H", 0.3333, 0.5, 0.3536], ["H", 0.5, 0.8333, 0.3536], ["H", 0.5, 0.3333, 0.3536], ["H", 0.6667, 0.6667, 0.3536], ["H", 0.8333, 0.0, 0.3536], ["H", 0.6667, 0.1667, 0.3536], ["H", 0.8333, 0.5, 0.3536], ["H", 0.0, 0.8333, 0.3536], ["H", 0.0, 0.3333, 0.3536], ["Si", 0.998, 0.5025, 0.9982], ["Si", 0.1641, 0.8321, 0.0001], ["Si", 0.9976, 0.9973, 0.0019], ["Si", 0.1718, 0.3411, 0.9977], ["Si", 0.3396, 0.6708, 0.0043], ["Si", 0.3278, 0.1615, 0.0008], ["Si", 0.4989, 0.5003, 0.0014], ["Si", 0.6668, 0.8324, 0.0011], ["Si", 0.5011, 0.9992, 0.0001], ["Si", 0.6573, 0.3252, 0.9984], ["Si", 0.8301, 0.6667, 0.999], ["Si", 0.834, 0.1682, 0.9977], ["C", 0.1667, 0.6668, 0.0136], ["C", 0.3323, 0.9975, 0.0145], ["C", 0.1646, 0.1689, 0.0133], ["C", 0.3334, 0.5, 0.0157], ["C", 0.505, 0.8382, 0.016], ["C", 0.4954, 0.3309, 0.0138], ["C", 0.6655, 0.6659, 0.0149], ["C", 0.8324, 0.0008, 0.0137], ["C", 0.6677, 0.1666, 0.0138], ["C", 0.8279, 0.497, 0.0119], ["C", 0.9983, 0.8305, 0.0152], ["C", 0.0015, 0.3361, 0.0119], ["Si", 0.166, 0.6666, 0.0569], ["Si", 0.3331, 0.9992, 0.057], ["Si", 0.1664, 0.1676, 0.0566], ["Si", 0.3328, 0.499, 0.0576], ["Si", 0.5019, 0.8352, 0.0578], ["Si", 0.4992, 0.3327, 0.0568], ["Si", 0.6666, 0.6666, 0.0572], ["Si", 0.8326, 0.0001, 0.0568], ["Si", 0.6673, 0.1669, 0.0564], ["Si", 0.8318, 0.4989, 0.0559], ["Si", 0.9995, 0.8323, 0.0572], ["Si", 0.0003, 0.3339, 0.0558], ["C", 0.1667, 0.5, 0.0711], ["C", 0.3333, 0.8333, 0.0711], ["C", 0.1667, 1.0, 0.0711], ["C", 0.3333, 0.3333, 0.0711], ["C", 0.5, 0.6667, 0.0711], ["C", 0.5, 0.1667, 0.0711], ["C", 0.6667, 0.5, 0.0711], ["C", 0.8333, 0.8333, 0.0711], ["C", 0.6667, 1.0, 0.0711], ["C", 0.8333, 0.3333, 0.0711], ["C", 0.0, 0.6667, 0.0711], ["C", 0.0, 0.1667, 0.0711], ["Si", 0.1667, 0.5, 0.1139], ["Si", 0.3333, 0.8333, 0.1139], ["Si", 0.1667, 1.0, 0.1139], ["Si", 0.3333, 0.3333, 0.1139], ["Si", 0.5, 0.6667, 0.1139], ["Si", 0.5, 0.1667, 0.1139], ["Si", 0.6667, 0.5, 0.1139], ["Si", 0.8333, 0.8333, 0.1139], ["Si", 0.6667, 1.0, 0.1139], ["Si", 0.8333, 0.3333, 0.1139], ["Si", 0.0, 0.6667, 0.1139], ["Si", 0.0, 0.1667, 0.1139], ["C", 0.1667, 0.6667, 0.1282], ["C", 0.3333, 0.0, 0.1282], ["C", 0.1667, 0.1667, 0.1282], ["C", 0.3333, 0.5, 0.1282], ["C", 0.5, 0.8333, 0.1282], ["C", 0.5, 0.3333, 0.1282], ["C", 0.6667, 0.6667, 0.1282], ["C", 0.8333, 0.0, 0.1282], ["C", 0.6667, 0.1667, 0.1282], ["C", 0.8333, 0.5, 0.1282], ["C", 0.0, 0.8333, 0.1282], ["C", 0.0, 0.3333, 0.1282], ["Si", 0.1667, 0.6667, 0.1709], ["Si", 0.3333, 0.0, 0.1709], ["Si", 0.1667, 0.1667, 0.1709], ["Si", 0.3333, 0.5, 0.1709], ["Si", 0.5, 0.8333, 0.1709], ["Si", 0.5, 0.3333, 0.1709], ["Si", 0.6667, 0.6667, 0.1709], ["Si", 0.8333, 0.0, 0.1709], ["Si", 0.6667, 0.1667, 0.1709], ["Si", 0.8333, 0.5, 0.1709], ["Si", 0.0, 0.8333, 0.1709], ["Si", 0.0, 0.3333, 0.1709], ["C", 1.0, 0.5, 0.185], ["C", 0.1667, 0.8333, 0.185], ["C", 0.0, 0.0, 0.185], ["C", 0.1667, 0.3333, 0.185], ["C", 0.3333, 0.6667, 0.185], ["C", 0.3333, 0.1667, 0.185], ["C", 0.5, 0.5, 0.185], ["C", 0.6667, 0.8333, 0.185], ["C", 0.5, 1.0, 0.185], ["C", 0.6667, 0.3333, 0.185], ["C", 0.8333, 0.6667, 0.185], ["C", 0.8333, 0.1667, 0.185], ["Si", 1.0, 0.5, 0.2278], ["Si", 0.1667, 0.8333, 0.2278], ["Si", 0.0, 0.0, 0.2278], ["Si", 0.1667, 0.3333, 0.2278], ["Si", 0.3333, 0.6667, 0.2278], ["Si", 0.3333, 0.1667, 0.2278], ["Si", 0.5, 0.5, 0.2278], ["Si", 0.6667, 0.8333, 0.2278], ["Si", 0.5, 1.0, 0.2278], ["Si", 0.6667, 0.3333, 0.2278], ["Si", 0.8333, 0.6667, 0.2278], ["Si", 0.8333, 0.1667, 0.2278], ["C", 0.1667, 0.6667, 0.2421], ["C", 0.3333, 0.0, 0.2421], ["C", 0.1667, 0.1667, 0.2421], ["C", 0.3333, 0.5, 0.2421], ["C", 0.5, 0.8333, 0.2421], ["C", 0.5, 0.3333, 0.2421], ["C", 0.6667, 0.6667, 0.2421], ["C", 0.8333, 0.0, 0.2421], ["C", 0.6667, 0.1667, 0.2421], ["C", 0.8333, 0.5, 0.2421], ["C", 0.0, 0.8333, 0.2421], ["C", 0.0, 0.3333, 0.2421], ["H", 0.1667, 0.6667, 0.2663], ["H", 0.3333, 0.0, 0.2663], ["H", 0.1667, 0.1667, 0.2663], ["H", 0.3333, 0.5, 0.2663], ["H", 0.5, 0.8333, 0.2663], ["H", 0.5, 0.3333, 0.2663], ["H", 0.6667, 0.6667, 0.2663], ["H", 0.8333, 0.0, 0.2663], ["H", 0.6667, 0.1667, 0.2663], ["H", 0.8333, 0.5, 0.2663], ["H", 0.0, 0.8333, 0.2663], ["H", 0.0, 0.3333, 0.2663], ["O", 0.4155, 0.8253, 0.8876], ["La", 0.8943, 0.9604, 0.7623], ["O", 0.0684, 0.1191, 0.8037], ["O", 0.1555, 0.0314, 0.9182], ["O", 0.7715, 0.6092, 0.884], ["Be", 0.9345, 0.6079, 0.878], ["O", 0.2013, 0.6593, 0.9229], ["Be", 0.3989, 0.1746, 0.8488], ["O", 0.4281, 0.2891, 0.7062], ["O", 0.4365, 0.1284, 0.9164], ["Be", 0.1864, 0.6461, 0.6733], ["O", 0.2772, 0.2078, 0.841], ["O", 0.0027, 0.5227, 0.9613], ["O", 0.9954, 0.3039, 0.7055], ["Be", 0.8632, 0.7152, 0.9101], ["Be", 0.0135, 0.3343, 0.67], ["Be", 0.5626, 0.1906, 0.7597], ["O", 0.2, 0.3694, 0.9604], ["O", 0.905, 0.4465, 0.8752], ["Be", 0.1399, 0.9797, 0.9521], ["O", 0.7156, 0.1885, 0.844], ["O", 0.2277, 0.0365, 0.7624], ["La", 0.7269, 0.0934, 0.6974], ["Be", 0.3142, 0.1696, 0.9245], ["La", 0.105, 0.4853, 0.7481], ["O", 0.3115, 0.1845, 0.6559], ["Be", 0.5192, 0.9437, 0.7396], ["La", 0.308, 0.2893, 0.7828], ["Be", 0.7414, 0.4907, 0.6763], ["O", 0.5273, 0.0945, 0.7311], ["Be", 0.0963, 0.245, 0.7173], ["O", 0.4959, 0.5143, 0.9639], ["La", 0.6283, 0.3741, 0.9112], ["La", 0.3739, 0.4439, 0.8653], ["Be", 0.1493, 0.1644, 0.667], ["O", 0.9901, 0.3355, 0.7923], ["O", 0.6224, 0.1547, 0.7885], ["O", 0.6766, 0.3507, 0.6577], ["La", 0.692, 0.0035, 0.9212], ["O", 0.4991, 0.4817, 0.6586], ["O", 0.1191, 0.1298, 0.7017], ["O", 0.3728, 0.8204, 0.7543], ["O", 0.2108, 0.6548, 0.7075], ["O", 0.1446, 0.3076, 0.6556], ["La", 0.0095, 0.3658, 0.92], ["O", 0.7589, 0.9871, 0.865], ["Be", 0.3836, 0.7558, 0.7846], ["Be", 0.8443, 0.8346, 0.9513], ["Be", 0.8063, 0.1117, 0.8395], ["O", 0.8322, 0.9502, 0.7067], ["La", 0.154, 0.8565, 0.801], ["O", 0.5361, 0.6887, 0.8488], ["Be", 0.5127, 0.6657, 0.9527], ["O", 0.0148, 0.0082, 0.6553], ["Be", 0.9998, 0.7666, 0.675], ["O", 0.7444, 0.2279, 0.9043], ["O", 0.0184, 0.0057, 0.8645], ["O", 0.7546, 0.4201, 0.816], ["O", 0.5403, 0.3229, 0.8575], ["O", 0.1486, 0.8328, 0.9623], ["O", 0.5957, 0.5361, 0.8144], ["O", 0.9635, 0.135, 0.906], ["Be", 0.1105, 0.1167, 0.8379], ["Be", 0.7037, 0.2605, 0.8149], ["O", 0.6336, 0.8329, 0.6564], ["O", 0.842, 0.6527, 0.6592], ["Be", 0.0072, 0.01, 0.9048], ["O", 0.2105, 0.5178, 0.8769], ["O", 0.1569, 0.2951, 0.7483], ["O", 0.5613, 0.334, 0.7581], ["O", 0.0444, 0.4976, 0.657], ["Be", 0.3124, 0.6587, 0.8954], ["La", 0.0772, 0.5076, 0.8308], ["Be", 0.6308, 0.4303, 0.8313], ["O", 0.979, 0.2198, 0.8463], ["Be", 0.428, 0.3267, 0.6737], ["O", 0.5012, 0.0032, 0.963], ["O", 0.6146, 0.2912, 0.9622], ["O", 0.3114, 0.129, 0.9638], ["La", 0.5114, 0.8993, 0.8409], ["O", 0.6839, 0.9963, 0.7516], ["O", 0.6971, 0.7183, 0.7515], ["Be", 0.5446, 0.6899, 0.7601], ["O", 0.8623, 0.2038, 0.6547], ["O", 0.8377, 0.1677, 0.9609], ["O", 0.5047, 0.852, 0.7047], ["La", 0.7922, 0.7812, 0.8459], ["O", 0.5144, 0.7339, 0.7911], ["O", 0.8242, 0.6842, 0.9624], ["Be", 0.4874, 0.6093, 0.8154], ["O", 0.9934, 0.9747, 0.965], ["Be", 0.935, 0.0962, 0.8714], ["Be", 0.7861, 0.2872, 0.8716], ["La", 0.7837, 0.5664, 0.7733], ["O", 0.7965, 0.053, 0.8055], ["O", 0.339, 0.6962, 0.6556], ["O", 0.9911, 0.6886, 0.9128], ["La", 0.2785, 0.0227, 0.7141], ["O", 0.8594, 0.8563, 0.9157], ["O", 0.3189, 0.4766, 0.8144], ["O", 0.4261, 0.6168, 0.7355], ["Be", 0.076, 0.675, 0.9413], ["O", 0.7067, 0.4981, 0.7097], ["O", 0.1403, 0.7917, 0.6577], ["La", 0.636, 0.6941, 0.7002], ["O", 0.6683, 0.8173, 0.9625], ["O", 0.3597, 0.0149, 0.8455], ["O", 0.0429, 0.7177, 0.8528], ["Be", 0.484, 0.8405, 0.6689], ["O", 0.9043, 0.801, 0.7981], ["O", 0.0271, 0.6217, 0.7777], ["O", 0.2934, 0.7458, 0.8123], ["O", 0.4083, 0.602, 0.9217], ["O", 0.369, 0.3322, 0.9167], ["O", 0.5087, 0.9934, 0.657], ["Be", 0.3077, 0.6403, 0.9404], ["Be", 0.5661, 0.3687, 0.7238], ["Be", 0.9772, 0.9719, 0.693], ["O", 0.3845, 0.6906, 0.9689], ["Be", 0.4752, 0.1265, 0.9506], ["O", 0.0119, 0.8484, 0.7033], ["Be", 0.9792, 0.2013, 0.8086], ["Be", 0.7035, 0.0728, 0.7814], ["La", 0.2271, 0.8848, 0.8889], ["Be", 0.3677, 0.7236, 0.7232], ["Be", 0.3541, 0.4282, 0.9413]]}, "definitions": "The barrier for holes is the channel's valence edge less the insulator's, and that for electrons is the insulator's conduction edge less the channel's. By our own rule, the glass's valence edge passes over one filled level for every 20 anions, which in oxides usually puts it 0.2 to 0.7 eV under the highest, and with nitrogen can put it further. Its conduction edge passes over up to as many empty levels that are spread over fewer than ten atoms.", "run_times": ["r²SCAN and HSE06 on the channel's crystal (8 atoms): 8 s on 16 vCPUs (Intel Xeon).", "melt, quench and vibrations of the glass with PET-MAD, 6 runs (129 atoms): 2,774 to 3,009 s each on 4 vCPUs (AMD EPYC).", "r²SCAN relaxation of the glass in the DFT code, 6 runs (129 atoms): 213 to 464 s each on 16 vCPUs (AMD EPYC, Intel Xeon).", "levels of the glass in the DFT code, once with HSE06 and twice with dielectric-dependent PBE0, 6 runs (129 atoms): 229 to 921 s each on 16 vCPUs (AMD EPYC, Intel Xeon).", "melt and quench of the insulator on the channel with PET-MAD, 10 runs (294 atoms): 1,230 to 1,752 s each on 16 vCPUs (AMD EPYC, Intel Xeon).", "r²SCAN relaxation of the stack in the DFT code, 10 runs (390 atoms): 127 to 499 s each on 16 vCPUs (AMD EPYC, Intel Xeon)."]}